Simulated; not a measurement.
{"formula": "Ag2GeO3", "space_group": "P2_12_12_1", "property": "point defect", "of": {"defect": "As on Ge's site"}, "method": {"name": "HSE06 supercell at one k-point, with the atoms held where r²SCAN left them after a search in PBEsol, and corrected for its size", "program": "VASP 6.6.1, with our DFT code for the band gap and the permittivities, and pydefect 0.10.1 for the correction", "known_error": "Twenty donors' levels were 0.13 eV from measured ones on average, but the eight deeper than 0.1 eV were 0.3 off and the worst 1.2."}, "notes": ["Charges from +1 to −1 were calculated, in a supercell of 96 atoms whose images lie 11.6 Å apart. There, at one mean-value k-point, away from Γ, VASP relaxed nine defect structures with PBEsol, and then, with r²SCAN, the best at each charge that the defect held. A relaxation stops, often at its first step in the second functional, once it is predicted to gain under 4 meV more in the first or 8 meV in the second, and that gain is counted. One that runs out of steps may have up to 50 meV left. The size correction (after Kumagai and Oba) uses a static permittivity of 9.2 to 9.7 by axis, from our DFT code's perturbation theory with r²SCAN. That functional gives this crystal a direct gap of only 0.51 eV, so the permittivity is a rough one, from a coarse k-mesh that avoids the points of high symmetry.", "Only the nearest neighbours are listed, so longer bonds may be left out.", "A shallow level's depth isn't the hybrid's own, since the model takes its mass and permittivity from the study in r²SCAN.", "The remaining notes are on the crystal's structure and ground state.", "r²SCAN puts Cu's and Ag's filled d levels too high, so such a compound's gap is typically 0.8 to 1.5 eV too narrow, and can close."], "caution": "Some of these results are doubtful; see the notes after them.", "values": {"host_band_gap_eV": 1.31, "stable_charges": [1, 0], "transition_levels": [{"charges": "+1/0", "above_valence_band_eV": 1.23, "below_conduction_band_eV": 0.09, "kind": "shallow donor"}]}, "structure": {"cell": {"a": 4.655, "b": 6.985, "c": 10.569}, "sites": [["Ag", "4a", 0.0174, 0.1039, 0.2729], ["Ag", "4a", 0.0905, 0.1292, 0.6245], ["Ge", "4a", 0.019, 0.6319, 0.5646], ["O", "4a", 0.1516, 0.9154, 0.959], ["O", "4a", 0.1945, 0.6436, 0.7107], ["O", "4a", 0.2279, 0.3282, 0.9404]], "relaxed_in": "r²SCAN", "starting_structure": "a calculated one from the Materials Project"}, "ground_state": {"method": "r²SCAN", "program": "our DFT code", "energy_above_hull_meV_per_atom": 15, "magnetic_order": "none"}, "notes_on_the_results": {"notes": ["VASP then ran HSE06 on two of the defect's structures and on the perfect cell, with the atoms held. Those are the states that were stable in r²SCAN or might become so, and the hybrid hasn't tested any other charge. The valence-band top is the perfect cell's highest level, moved by r²SCAN's step from its k-point to the true top, and the gap of 1.3 eV is HSE06's by our DFT code.", "As the Fermi level rises through the gap, the defect's charge goes from +1 to 0. (+1/0) is shallow: no deeper state of its electron was found, and a hydrogen-like model with a calculated band mass of 0.55 free-electron masses binds it by roughly 0.085 eV. No negative state was found to be stable in the gap.", "Counting from the valence-band top, the study from r²SCAN's energies, in the same gap, has (+1/0) shallow, about 0.085 eV from the conduction-band bottom by a hydrogen-like model.", "At a charge of +1, it has 4 O at 1.68 to 1.74 Å, where Ge had 4 O at 1.73 to 1.79 Å.", "In HSE06 some of the charge is in a band at a charge of 0, so that state is left out.", "At a charge of −1 the extra electrons spread widely from each of the search's usual starting structures that settled in PBEsol, whose conduction band lies too low. So four distorted starting structures were relaxed again at a k-point where that band lies 0.51 eV higher. The lowest structure that kept those electrons localised was relaxed in r²SCAN at the usual k-point, and kept them there too.", "These further numbers aren't settled. A state at a charge of 0 isn't counted, since some of the charge is in a band. If it is counted, then by HSE06's own states, at +1 and 0, (+1/0) lies 0.22 eV inside the conduction band. The energy of so spread an electron depends on the cell. At its one k-point, the perfect crystal's lowest empty level lies 0.55 eV above the conduction-band bottom, and the electron gains up to 0.10 eV by exchange with itself."]}, "run_times": {"this_property": ["Our DFT code, r²SCAN single point (24 atoms, 36 k-points): 24 s on 4 vCPUs (AMD EPYC).", "Our DFT code, HSE06 single point with band energies (24 atoms, 64 k-points, bands at 1 k-point): 2.7 min on 32 vCPUs (AMD EPYC).", "Our DFT code, r²SCAN single point with band energies (24 atoms, 64 k-points, bands at 4 k-points): 1.7 min on 4 vCPUs (Intel Xeon).", "Our DFT code, r²SCAN DFPT permittivity and Born charges with their ground state (24 atoms, 30 k-points): 5.7 min on 16 vCPUs (AMD EPYC).", "Our DFT code, r²SCAN DFPT Γ-point phonons with their ground state (24 atoms, 30 k-points): 79 min on 16 vCPUs (AMD EPYC).", "pydefect, finite-size charge corrections, 10 runs: 2 s each on 4 vCPUs (AMD EPYC), summing to 20 s.", "Its runs, timed or not, include those on the perfect crystal, and the semilocal search for the defect's structures."]}}